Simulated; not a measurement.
{"formula": "V9Sb7O32", "space_group": "P-1", "property": "magnetic ground state among collinear orders", "method": {"name": "r²SCAN+U (U = 1 eV on V)", "program": "dft", "known_error": "On oxides and halides with a U in our tests, it told rightly whether a magnet has a net moment or is an antiferromagnet in 158 of 184, missed measured ordered moments by 0.3 μB on average, and gave an order to 10 of 11 that really have none. Its competing phases and elements may have used any of our builds. Put on one zero, their energies agreed within 0.13 meV per atom in nine of ten, but about one magnetic run in fifty ended in another state."}, "notes": ["The moments are spins alone, and a site's is that within a sphere whose radius is about 0.4 of its atom's shortest bond.", "A label such as V1 counts that element's sites, in the structure's order.", "The values with spin–orbit coupling rest on a further run, with no atom moved and the spins started along c. All the others leave it out.", "In our tests on oxides, the gap in r²SCAN with a U missed measured ones by 0.5 eV on average, and was about as often too wide as too narrow."], "caution": "Some of these results are doubtful; see the notes after them.", "values": {"magnetic_order": "antiferromagnetic", "kind_of_order_is_decided_in_this_method": true, "net_moment_μB_per_formula_unit": 0.0, "site_moments_μB": {"V1": [1.49, -1.49], "V2": [1.45, -1.45], "V3": [1.5, -1.5], "V4": [1.53, -1.53], "V5": [0.93, -0.93], "O1": [0.03, -0.03], "O2": [0.04, -0.04], "O3": [0.03, -0.03], "O6": [0.05, -0.05], "O9": [0.04, -0.04], "O15": [0.03, -0.03]}, "with_spin_orbit": {"sizes_of_spin_moments_μB": {"V": {"from": 0.93, "to": 1.53}}}, "without_it_on_the_same_k_points": {"sizes_of_spin_moments_μB": {"V": {"from": 0.93, "to": 1.53}}}, "list_of_orders": [{"order": "the ground state's order (spins opposed in all of the V2–V3 pairs at 3.09 Å, all of the V5–V5 pairs at 3.10 Å, none of the V3–V4 pairs at 3.56 Å, none of the V1–V5 pairs at 3.61 Å and none of the V3–V3 pairs at 4.71 Å)", "energy_meV_per_magnetic_atom": -3.0}, {"order": "spins opposed in all of the V2–V3 pairs at 3.09 Å, all of the V5–V5 pairs at 3.10 Å, none of the V3–V4 pairs at 3.56 Å, none of the V1–V5 pairs at 3.61 Å and all of the V3–V3 pairs at 4.71 Å", "energy_meV_per_magnetic_atom": -2.5}, {"order": "spins opposed in none of the V2–V3 pairs at 3.09 Å, none of the V5–V5 pairs at 3.10 Å, none of the V3–V4 pairs at 3.56 Å, none of the V1–V5 pairs at 3.61 Å and all of the V3–V3 pairs at 4.71 Å", "energy_meV_per_magnetic_atom": -0.9}, {"order": "parallel spins", "energy_meV_per_magnetic_atom": 0}]}, "structure": {"cell": {"a": 4.598, "b": 7.681, "c": 15.139, "alpha": 102.49, "beta": 90.28, "gamma": 89.75}, "sites": [["V", "1a", 0, 0, 0], ["V", "2i", -0.0063, 0.7501, 0.2492], ["V", "2i", 0.0075, 0.1253, 0.371], ["V", "2i", 0.4989, 0.5634, 0.6891], ["V", "2i", 0.4991, 0.6874, 0.0626], ["Sb", "1g", 0, 0.5, 0.5], ["Sb", "2i", -0.0007, 0.3794, 0.1229], ["Sb", "2i", 0.4994, 0.9433, 0.8127], ["Sb", "2i", 0.5017, 0.1863, 0.5666], ["O", "2i", 0.1905, 0.6352, 0.6112], ["O", "2i", 0.2021, 0.7573, 0.987], ["O", "2i", 0.189, 0.5118, 0.234], ["O", "2i", 0.1941, 0.8899, 0.3611], ["O", "2i", 0.1937, 0.017, 0.7394], ["O", "2i", 0.2117, 0.3894, 0.8658], ["O", "2i", 0.192, 0.1398, 0.1103], ["O", "2i", 0.2028, 0.2657, 0.4875], ["O", "2i", 0.3006, 0.822, 0.1695], ["O", "2i", 0.3057, 0.7055, 0.8033], ["O", "2i", 0.3076, 0.3242, 0.675], ["O", "2i", 0.3041, 0.9486, 0.5482], ["O", "2i", 0.3028, 0.5793, 0.4243], ["O", "2i", 0.3056, 0.4525, 0.047], ["O", "2i", 0.3104, 0.0788, 0.9259], ["O", "2i", 0.3084, 0.1982, 0.2959]], "relaxed_in": "r²SCAN+U (U = 1 eV on V)", "starting_structure": "a calculated one from the Alexandria database"}, "ground_state": {"method": "r²SCAN+U", "program": "dft", "energy_above_hull_meV_per_atom": 4}, "notes_on_the_results": {"notes": ["By their coarse meshes of k-points, the list's energies can be several meV off.", "Spins are opposed in all of the V2–V3 pairs at 3.07 Å and in all of the V5–V5 pairs at 3.09 Å. The spins form alternating (010) layers, 0.9 to 1.2 Å apart.", "This is the lowest state found from 63 collinear starts. The list's distances and energies, per V, are from rougher runs with fewer k-points, on the structure relaxed from parallel spins. With the two compared states relaxed and with the full k-points, this state lies 4.2 meV per V below parallel spins. The list leaves out further states, from +0.3 up.", "The electrons with a U may settle in several states, and this is the lowest that a search found in this cell."]}}